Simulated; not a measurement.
{"formula": "Y6PtSb2", "space_group": "P-62m", "property": "magnetic ground state among collinear orders", "method": {"name": "r²SCAN+rVV10", "program": "dft", "known_error": "On metals with no moment on V to Ni or in an f shell in our tests, it told rightly whether a magnet has a net moment or is an antiferromagnet in 4 of 7, gave moments to 7 of 18 that have no magnetic order, and made weak magnets' moments several times too large. Its competing phases and elements may have used any of our builds. Put on one zero, their energies agreed within 0.13 meV per atom in nine of ten, but about one magnetic run in fifty ended in another state."}, "notes": ["The moments are spins alone, and a site's is that within a sphere whose radius is about 0.4 of its atom's shortest bond.", "A label such as Y1 counts that element's sites, in the structure's order.", "The values with spin–orbit coupling rest on a further run, with no atom moved and the spins started along c. All the others leave it out.", "The polarisation is averaged over about 0.1 eV.", "r²SCAN+rVV10 can give a metal moments that are too large, or that the real one lacks, and can choose the wrong order."], "caution": "Some of these results are doubtful; see the notes after them.", "values": {"magnetic_order": "ferromagnetic", "kind_of_order_is_decided_in_this_method": true, "net_moment_μB_per_formula_unit": 4.3, "magnetisation_T": 0.2, "site_moments_μB": {"Y1": 0.37, "Y2": 0.22, "Pt": 0.1}, "spin_polarisation_at_fermi_level_percent": 31, "with_spin_orbit": {"sizes_of_spin_moments_μB": {"Y": {"from": 0.23, "to": 0.38}}, "net_spin_moment_μB_per_formula_unit": 4.42}, "without_it_on_the_same_k_points": {"sizes_of_spin_moments_μB": {"Y": {"from": 0.23, "to": 0.38}}, "net_spin_moment_μB_per_formula_unit": 4.45}, "list_of_orders": [{"order": "parallel spins", "energy_meV_per_magnetic_atom": 0}, {"order": "parallel spins (0.3 μB on only half of the Y)", "energy_meV_per_magnetic_atom": 13.2}, {"order": "spins opposed in 2/3 of the Y2–Y2 pairs at 5.55 Å (0.2 μB on only 2/3 of the Y)", "energy_meV_per_magnetic_atom": 21}, {"order": "no moments", "energy_meV_per_magnetic_atom": 57}]}, "structure": {"cell": {"a": 8.286, "c": 4.128}, "sites": [["Y", "3f", 0.4034, 0, 0], ["Y", "3g", 0.7568, 0, 0.5], ["Pt", "1a", 0, 0, 0], ["Sb", "2d", "1/3", "2/3", 0.5]], "relaxed_in": "r²SCAN+rVV10", "starting_structure": "a calculated one from the Alexandria database"}, "ground_state": {"method": "r²SCAN+rVV10", "program": "dft", "energy_above_hull_meV_per_atom": 12}, "notes_on_the_results": {"notes": ["By their coarse meshes of k-points, the list's energies can be several meV off.", "This is the lowest state found from eight collinear starts. The list's distances and energies, per Y, are from rougher runs with fewer k-points, on the structure relaxed from parallel spins. With the two compared states relaxed and with the full k-points, the best other state lies 19.7 meV per Y higher."]}}